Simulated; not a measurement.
{"formula": "LaCrB4", "space_group": "Pbam", "property": "Bader charges", "method": {"name": "r²SCAN, with Bader's analysis of the density", "program": "our DFT code", "known_error": "In our tests on over 100 crystals, our DFT code's and VASP's mean charges of an element differed by 0.01 e in the median, and by about 0.3 e at most, in perchlorates, where our DFT code's match a calculation with all the electrons."}, "notes": ["Sites are numbered by element in the order of the structure's list, and are given only where an element's atoms differ by 0.05 e or more.", "A Bader charge is not an oxidation state: in a salt it's usually smaller, and in an alloy it also counts how the atoms share the space.", "Our own script averages the atoms' charges, and gives any maximum of the density on a bond between two like atoms of a non-metal or metalloid to those atoms.", "Electrons between the atoms, as in an electride, count as an atom's unless the density has a maximum there.", "The remaining notes are on the crystal's structure and ground state.", "r²SCAN puts the magnetic metals Cr, Fe and Co too low in energy beside many of their compounds, so one that has been made can seem unstable, most of all where that element is among its competing phases.", "r²SCAN can give a metal moments that are too large, or that the real one lacks, and can choose the wrong order."], "values": {"mean_charges_e": {"La": 1.55, "Cr": 0.91, "B": -0.62}, "charges_of_unlike_sites_e": {"B1": -0.62, "B2": -0.6, "B3": -0.59, "B4": -0.64}, "mean_basin_volumes_Å3": {"La": 17.6, "Cr": 10.1, "B": 9.6}}, "structure": {"cell": {"a": 6.135, "b": 11.88, "c": 3.624}, "sites": [["La", "4g", 0.121, 0.152, 0], ["Cr", "4g", 0.1234, 0.4184, 0], ["B", "4h", 0.0238, 0.6854, 0.5], ["B", "4h", 0.1102, 0.5445, 0.5], ["B", "4h", 0.1458, 0.9669, 0.5], ["B", "4h", 0.2274, 0.8196, 0.5]], "relaxed_in": "r²SCAN", "starting_structure": "a guess, made by putting other elements into another crystal's structure, and relaxing or resizing it with learned potentials"}, "ground_state": {"method": "r²SCAN", "program": "our DFT code", "energy_above_hull_meV_per_atom": 39, "magnetic_order": "antiferromagnetic"}, "run_times": {"this_property": ["Our DFT code, r²SCAN single point with Bader charges (24 atoms, 324 k-points, spin-polarised): 74 s on 16 vCPUs (AMD EPYC)."]}}